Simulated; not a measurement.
{"formula": "ScHfAu6", "space_group": "Pmm2", "property": "plasma frequency and Fermi velocity", "method": {"name": "r²SCAN", "program": "The DFT code and BoltzTraP2 26.3.1", "known_error": "In our tests on 28 metals, its plasma frequencies missed the measured ones by 13% in the median and were mostly too high, most of all in the magnets Fe and FeSn, at 1.7 and 2.6 times the measured."}, "notes": ["BoltzTraP2 interpolated the bands from 1600 irreducible k-points. The sums over the Fermi surface are at 300 K, without spin–orbit coupling. The plasma frequency is Drude's, unscreened. All electrons are taken to have one mean free path λ, which isn't calculated. Correlations that make electrons heavier are left out."], "structure": {"cell": {"a": 4.842, "b": 5.98, "c": 4.96}, "sites": [["Sc", "1a", 0, 0, 0], ["Hf", "1d", 0.5, 0.5, 0.3115], ["Au", "1b", 0, 0.5, 0.0016], ["Au", "1c", 0.5, 0, 0.3127], ["Au", "2g", 0, 0.2537, 0.4938], ["Au", "2h", 0.5, 0.2488, 0.8171]], "relaxed_in": "r²SCAN", "starting_structure": "a calculated one from the Open Quantum Materials Database"}, "values": {"plasma_frequency_eV": 4.37, "rms_fermi_velocity_1e5_m_per_s": 6.08, "resistivity_times_mean_free_path_1e-16_ohm_m2": 16.8, "lowest_plasma_frequency_eV": 3.94, "highest_plasma_frequency_eV": 4.98, "resistivity_times_mean_free_path_along_best_axis_1e-16_ohm_m2": 13.2, "resistivity_times_mean_free_path_along_worst_axis_1e-16_ohm_m2": 19.5}, "ground_state": {"method": "r²SCAN", "program": "dft", "energy_above_hull_meV_per_atom": 4, "magnetic_order": "none"}, "notes_on_the_results": {"notes": ["The plasma frequency is 4.98 eV along b, 4.12 along a and 3.94 along c, with a root mean square of 4.37. On their own k-mesh, these sums have 0.36 states per eV and atom at the Fermi level.", "The resistivity times λ is 13.2 × 10⁻¹⁶ Ω m² along b, 19.2 along a and 19.5 along c, with a harmonic mean of 16.8."]}, "run_times": {"this_property": ["r²SCAN single point with band energies (8 atoms, 300 k-points, bands at 96 k-points): 34 s on 4 vCPUs (AMD EPYC).", "r²SCAN single point with band energies, 7 runs (8 atoms, 300 k-points): from 16 s (bands at 244 k-points) to 28 s (bands at 800 k-points) on 16 vCPUs (AMD EPYC), summing to 2.5 min.", "BoltzTraP2, band interpolation and Boltzmann transport, 4 runs (8 atoms): from 6 s (5 bands, 96 irreducible k-points) to 25 s (6 bands, 1,600 irreducible k-points) on 4 vCPUs (AMD EPYC), summing to 49 s.", "Together these used 46 vCPU-minutes."]}}